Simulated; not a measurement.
{"formula": "C11H14O4", "space_group": "P2_1", "property": "Bader charges", "method": {"name": "r²SCAN+rVV10, with Bader's analysis of the density", "program": "our DFT code", "known_error": "In our tests on over 100 crystals, our DFT code's and VASP's mean charges of an element differed by 0.01 e in the median, and by about 0.3 e at most, in perchlorates, where our DFT code's match a calculation with all the electrons."}, "notes": ["Sites are numbered by element in the order of the structure's list, and are given only where an element's atoms differ by 0.05 e or more.", "A Bader charge is not an oxidation state: in a salt it's usually smaller, and in an alloy it also counts how the atoms share the space.", "Our own script averages the atoms' charges, and gives any maximum of the density on a bond between two like atoms of a non-metal or metalloid to those atoms.", "The remaining notes are on the crystal's structure and ground state.", "In a crystal of molecules, the gap in r²SCAN+rVV10 was typically 35 to 45% narrower than by G₀W₀ in our tests."], "values": {"mean_charges_e": {"C": 0.2, "H": 0.18, "O": -1.18}, "charges_of_unlike_sites_e": {"C1": 0.51, "C2": 0.46, "C3": -0.04, "C4": -0.04, "C5": 0.51, "C6": -0.05, "C7": -0.05, "C8": 0.5, "C9": 0.56, "C10": -0.06, "C11": -0.05, "H1": 0.07, "H2": 0.05, "H3": 0.05, "H4": 0.03, "H5": 0.04, "H6": 0.63, "H7": 0.06, "H8": 0.03, "H9": 0.65, "H10": 0.64, "H11": 0.05, "H12": 0.04, "H13": 0.07, "H14": 0.05, "O1": -1.1, "O2": -1.19, "O3": -1.2, "O4": -1.21}, "mean_basin_volumes_Å3": {"C": 9.0, "H": 5.3, "O": 15.0}}, "structure": {"cell": {"a": 6.65, "b": 6.616, "c": 10.851, "beta": 99.56}, "sites": [["C", "2a", 0.0271, 0, 0.1777], ["C", "2a", 0.101, 0.1534, 0.0919], ["C", "2a", 0.1076, 0.5698, 0.3565], ["C", "2a", 0.1134, 0.6876, 0.4633], ["C", "2a", 0.2636, 0.4536, 0.1719], ["C", "2a", 0.2673, 0.5777, 0.2882], ["C", "2a", 0.2793, 0.813, 0.5031], ["C", "2a", 0.3268, 0.1352, 0.0827], ["C", "2a", 0.4225, 0.2841, 0.184], ["C", "2a", 0.4327, 0.7056, 0.3277], ["C", "2a", 0.4394, 0.8214, 0.4351], ["H", "2a", -0.022, 0.4737, 0.3237], ["H", "2a", -0.0126, 0.6813, 0.5153], ["H", "2a", 0.0107, 0.1377, -0.0012], ["H", "2a", 0.0645, 0.8484, 0.1488], ["H", "2a", 0.1027, 0.0221, 0.2743], ["H", "2a", 0.254, 0.4083, 0.8803], ["H", "2a", 0.2855, 0.9037, 0.5868], ["H", "2a", 0.2939, 0.5536, 0.0955], ["H", "2a", 0.2921, 0.746, 0.8297], ["H", "2a", 0.3626, 0.0772, 0.9113], ["H", "2a", 0.3838, -0.019, 0.1005], ["H", "2a", 0.4298, 0.2095, 0.2752], ["H", "2a", 0.4309, 0.4189, 0.5345], ["H", "2a", 0.4426, 0.2148, 0.7251], ["O", "2a", 0.072, 0.3555, 0.1365], ["O", "2a", 0.1875, 0.5152, 0.825], ["O", "2a", 0.3658, 0.1997, 0.9637], ["O", "2a", 0.3855, 0.8624, 0.8289]], "relaxed_in": "r²SCAN+rVV10", "starting_structure": "a measured one from the Crystallography Open Database"}, "ground_state": {"method": "r²SCAN+rVV10", "program": "our DFT code", "energy_above_hull_meV_per_atom": 192, "magnetic_order": "none"}, "notes_on_the_results": {"notes": ["The remaining notes are on the crystal's structure and ground state.", "Its volume ends 5% smaller than in the measured structure from which it began. The calculation leaves out thermal and zero-point expansion."]}, "run_times": {"this_property": ["Our DFT code, r²SCAN+rVV10 single point with Bader charges (58 atoms, 90 k-points): 39 s on 16 vCPUs (AMD EPYC)."]}}